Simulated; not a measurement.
{"material": "amorphous SiO₂/largely crystalline HfO₂ with an oxide layer of 50% Ag and 50% Mg", "family": "dipole layers between amorphous silica and largely crystalline hafnia", "design": {"dopant": "Mg", "codopant": "Ag", "share": 50}, "added_cations_1e14_per_cm2": {"Ag": 3.63, "Mg": 3.63}, "method": "Learned potentials made this structure. NEP89 quenched the two films, and PET-MAD relaxed them, and then, with every mass set to 25 u, melted the middle of the stack at 5000 K, held it at 3200 K for 4.5 ps, cooled it to 1400 K in 9 ps and then to 100 K, and relaxed it. r²SCAN at 500 eV (PAW, Γ point, dipole correction) then relaxed it for up to 12 steps, towards 0.12 eV/Å. Atoms tagged 0 stayed where the potentials put them, and those tagged 2 moved as one body. The undoped stacks' and crystalline oxides' values were calculated beforehand in the DFT code, with the same PAW files. A threshold shift is the vacuum step of a blank, which is the same stack with a layer of HfO₂, less this stack's.", "check_against_measurements": "This method missed its check: for six elements, differences between mean shifts were 0.32 V off, where 0.25 was allowed and predicting no change gives 0.44. That supports a large change's direction, and not its size. The other quantities are unchecked. No measured shift was compared for Ag.", "limits": "There is no silicon channel, gate metal or fixed charge, and the layer was put at the interface by hand. The potentials have no explicit long-range electrostatics. PET-MAD's energies favour large dipoles more than r²SCAN's do, so it probably exaggerates differences between layers. The slab's free faces can set its gap. The melt's height is fixed by an assumed volume for each oxide, which the added thickness mostly repeats.", "note": "This is one small glass. Its step scatters from glass to glass by 0.6 to 1.2 V, depending on the layer, so only the mean of many is a prediction. A state's shares are as the DFT code divides it among the atoms, and another division would give other shares.", "zero_of_the_shifts": "The blank only adds HfO₂ to HfO₂, which should shift nothing, yet its vacuum step lies 0.26 ± 0.05 V from that of the stack with no layer, for an unknown cause. So the zero of these shifts is unsure by about that much, and those from the blank were mostly more negative than the measured ones.", "threshold_shift_of_all_cells_V": {"mean": -0.776, "standard_error": 0.081, "cells": 123, "mean_from_the_stack_with_no_layer": -0.506}, "r2SCAN": {"vacuum_step_hafnia_less_silica_eV": -0.424, "slab_gap_eV": 3.157, "highest_filled_state_shares": {"O": 0.43, "Si": 0.02, "Hf": 0.02, "Mg": 0.0, "Ag": 0.54}, "lowest_empty_state_shares": {"O": 0.49, "Si": 0.09, "Hf": 0.02, "Mg": 0.01, "Ag": 0.39}, "threshold_shift_V": -0.927, "largest_force_left_eV_per_angstrom": 1.17, "dopants": {"Ag": {"effective_coordination_number": 4.48, "oxygen_bond_angstrom": 2.479, "share_of_its_oxygens_on_Si": 0.74, "share_of_its_oxygens_on_Hf": 0.32}, "Mg": {"effective_coordination_number": 4.08, "oxygen_bond_angstrom": 2.003, "share_of_its_oxygens_on_Si": 0.5, "share_of_its_oxygens_on_Hf": 0.61}}, "Si_O_Si_bridges": 44, "oxygens_on_one_Si": 9, "O_O_bonds": 0}, "structure_from_the_learned_potentials": {"cell_angstrom": [10.5, 10.5, 28.0], "elements": "O O O O Si O O Si O Si O Si O O O O O Si Si O O Si Si Si O Si O O O Si O O O Si Si O O O Si O Si O O Si O Si O O Si O O O O O Si O O O O O O Si O Si Si O O O Si O O Si O O Hf O O O O O Hf O Hf Hf O O O Hf Hf O Hf Hf O O Hf Hf O O O O O O O O O Hf O O Hf Hf O O O O O O O Hf O O O Hf Hf Hf O Hf Hf O O O Hf O O O Hf O O O Hf O Hf O Hf O Mg O O Mg O O Ag O Mg Mg Ag Ag O Ag", "tags": "11101010110011101010101001111111010100000111000000000001100111001111000111221212221211212222211111112212122121221211212111211122221221122111212211111111111111", "positions_angstrom": [[2.755, 5.622, 11.448], [7.829, 8.184, 9.849], [8.828, 2.162, 12.628], [5.884, 2.443, 5.554], [3.845, 2.979, 13.803], [0.564, 1.267, 5.469], [6.315, 2.285, 11.662], [8.22, 1.629, 8.354], [8.879, 5.922, 9.326], [3.942, 5.253, 10.379], [4.979, 0.571, 7.32], [3.121, 4.092, 7.737], [6.916, 8.657, 12.41], [0.633, 9.255, 9.842], [1.078, 7.682, 11.958], [8.508, 2.124, 5.315], [9.413, 9.206, 11.772], [9.2, 8.319, 5.932], [1.581, 8.228, 9.041], [8.0, 7.351, 5.326], [5.433, 0.97, 9.85], [5.835, 0.018, 8.573], [8.139, 8.249, 11.474], [1.862, 1.843, 8.832], [3.276, 1.653, 5.686], [4.459, 7.815, 9.09], [8.358, 1.997, 9.918], [3.136, 5.016, 9.017], [0.092, 5.223, 11.305], [1.314, 6.307, 11.123], [8.086, 4.218, 11.199], [1.194, 6.73, 9.553], [7.012, 6.582, 7.603], [9.02, 5.494, 10.921], [3.934, 6.487, 6.224], [3.093, 8.528, 9.574], [9.583, 1.3, 7.551], [5.411, 6.386, 5.53], [4.66, 1.943, 6.504], [0.157, 7.94, 5.282], [6.974, 6.236, 6.001], [1.419, 10.316, 12.157], [3.173, 1.937, 9.886], [7.882, 2.567, 11.401], [1.915, 0.639, 7.74], [9.534, 1.0, 5.948], [1.792, 3.168, 7.869], [2.84, 7.321, 5.365], [8.152, 7.243, 8.563], [7.395, 0.229, 8.166], [2.162, 9.77, 5.479], [4.149, 7.168, 7.666], [7.429, 4.682, 5.683], [3.195, 5.057, 6.449], [1.643, 8.293, 5.862], [7.343, 8.47, 15.121], [4.866, 6.603, 10.13], [9.048, 9.944, 5.681], [7.467, 2.858, 7.596], [8.51, 6.701, 11.852], [4.797, 3.911, 10.616], [6.244, 8.328, 13.915], [4.41, 3.12, 7.593], [1.981, 0.748, 6.095], [4.8, 2.212, 10.832], [0.701, 1.921, 9.926], [5.56, 8.965, 8.887], [3.794, 2.119, 12.282], [7.337, 3.072, 5.988], [9.196, 7.953, 7.535], [1.437, 8.235, 7.459], [0.518, 9.182, 11.481], [3.966, 3.254, 18.984], [4.013, 1.822, 14.971], [2.159, 0.471, 22.29], [0.406, 6.87, 22.714], [4.046, 5.812, 18.634], [2.162, 9.718, 20.705], [3.873, 0.573, 18.74], [5.66, 9.725, 20.702], [9.158, 0.473, 22.288], [5.659, 7.198, 20.903], [9.222, 9.92, 18.598], [5.659, 0.475, 22.286], [6.523, 5.839, 17.058], [7.361, 1.752, 15.242], [5.659, 1.948, 20.896], [7.212, 1.928, 17.33], [7.41, 8.312, 21.186], [7.41, 4.43, 22.659], [5.659, 5.725, 22.291], [0.411, 3.058, 21.188], [3.91, 4.429, 22.662], [0.657, 3.343, 18.955], [7.268, 7.704, 16.968], [0.534, 2.168, 17.341], [2.169, 8.647, 17.018], [5.346, 8.412, 17.059], [9.161, 1.38, 17.1], [0.012, 3.215, 15.599], [0.409, 4.428, 22.659], [9.16, 7.193, 20.893], [10.148, 0.212, 14.626], [7.412, 6.872, 22.713], [7.255, 8.425, 18.937], [7.41, 3.062, 21.185], [2.159, 7.191, 20.9], [5.521, 3.326, 16.922], [3.908, 8.31, 21.19], [9.266, 1.836, 14.601], [7.41, 9.68, 22.661], [0.408, 9.677, 22.656], [7.246, 3.268, 18.915], [2.159, 1.941, 20.898], [2.096, 0.942, 17.011], [3.823, 8.543, 19.087], [3.907, 6.871, 22.718], [5.704, 4.542, 18.508], [9.16, 1.944, 20.898], [5.163, 9.53, 14.108], [1.594, 6.025, 17.581], [2.31, 4.574, 18.682], [3.909, 3.061, 21.187], [3.602, 7.297, 17.316], [0.586, 6.58, 15.221], [2.086, 9.951, 18.582], [2.159, 5.721, 22.291], [5.659, 4.476, 20.704], [3.908, 1.621, 22.714], [3.91, 9.679, 22.663], [3.87, 1.963, 17.171], [7.408, 1.622, 22.711], [9.157, 9.721, 20.703], [5.108, 3.947, 13.899], [5.512, 9.837, 18.591], [9.16, 4.47, 20.702], [0.409, 1.619, 22.717], [0.42, 8.571, 19.061], [1.697, 4.998, 15.47], [0.364, 0.584, 18.776], [9.159, 5.724, 22.285], [7.347, 0.411, 18.67], [0.41, 8.307, 21.185], [2.161, 4.47, 20.706], [0.454, 7.558, 17.16], [5.721, 6.812, 13.974], [2.358, 3.512, 16.914], [5.695, 0.722, 14.89], [2.445, 3.808, 13.971], [5.559, 0.693, 16.914], [6.194, 5.271, 12.37], [9.169, 8.479, 17.148], [1.934, 1.558, 11.471], [5.325, 5.34, 15.223], [10.22, 3.851, 9.005], [0.089, 8.655, 14.646], [3.519, 5.954, 15.773], [3.12, 9.692, 13.43]]}, "structure_after_r2SCAN": {"cell_angstrom": [10.5, 10.5, 28.0], "elements": "O O O O Si O O Si O Si O Si O O O O O Si Si O O Si Si Si O Si O O O Si O O O Si Si O O O Si O Si O O Si O Si O O Si O O O O O Si O O O O O O Si O Si Si O O O Si O O Si O O Hf O O O O O Hf O Hf Hf O O O Hf Hf O Hf Hf O O Hf Hf O O O O O O O O O Hf O O Hf Hf O O O O O O O Hf O O O Hf Hf Hf O Hf Hf O O O Hf O O O Hf O O O Hf O Hf O Hf O Mg O O Mg O O Ag O Mg Mg Ag Ag O Ag", "tags": "11101010110011101010101001111111010100000111000000000001100111001111000111221212221211212222211111112212122121221211212111211122221221122111212211111111111111", "positions_angstrom": [[2.682, 5.723, 11.465], [7.773, 8.169, 9.82], [8.732, 1.99, 12.482], [5.884, 2.443, 5.554], [3.644, 2.486, 13.523], [0.564, 1.267, 5.469], [6.262, 2.382, 11.483], [8.22, 1.629, 8.354], [8.875, 5.925, 9.326], [3.843, 5.292, 10.388], [4.979, 0.571, 7.32], [3.121, 4.092, 7.737], [6.666, 8.431, 12.271], [0.554, 9.316, 9.825], [0.941, 7.774, 11.945], [8.508, 2.124, 5.315], [9.231, 9.202, 11.76], [9.2, 8.319, 5.932], [1.535, 8.297, 9.046], [8.0, 7.351, 5.326], [5.42, 0.912, 9.839], [5.835, 0.018, 8.573], [8.005, 8.189, 11.445], [1.862, 1.843, 8.832], [3.276, 1.653, 5.686], [4.421, 7.838, 9.091], [8.404, 2.013, 9.876], [3.077, 5.042, 9.004], [0.077, 5.257, 11.309], [1.242, 6.397, 11.132], [8.118, 4.193, 11.2], [1.14, 6.801, 9.562], [7.012, 6.582, 7.603], [9.007, 5.49, 10.92], [3.934, 6.487, 6.224], [3.056, 8.574, 9.555], [9.583, 1.3, 7.551], [5.411, 6.386, 5.53], [4.66, 1.943, 6.504], [0.157, 7.94, 5.282], [6.974, 6.236, 6.001], [1.129, 10.447, 12.192], [3.208, 1.987, 9.764], [7.838, 2.553, 11.306], [1.915, 0.639, 7.74], [9.534, 1.0, 5.948], [1.792, 3.168, 7.869], [2.84, 7.321, 5.365], [8.152, 7.243, 8.563], [7.395, 0.229, 8.166], [2.162, 9.77, 5.479], [4.149, 7.168, 7.666], [7.429, 4.682, 5.683], [3.195, 5.057, 6.449], [1.643, 8.293, 5.862], [6.892, 8.438, 14.919], [4.797, 6.621, 10.138], [9.048, 9.944, 5.681], [7.467, 2.858, 7.596], [8.464, 6.679, 11.847], [4.611, 3.918, 10.693], [5.887, 8.042, 13.702], [4.41, 3.12, 7.593], [1.981, 0.748, 6.095], [4.703, 2.15, 10.725], [0.716, 2.0, 9.937], [5.541, 8.962, 8.858], [3.827, 1.701, 12.076], [7.337, 3.072, 5.988], [9.196, 7.953, 7.535], [1.437, 8.235, 7.459], [0.352, 9.278, 11.457], [3.493, 2.579, 18.576], [3.658, 1.278, 14.638], [1.678, -0.24, 21.832], [-0.074, 6.159, 22.256], [3.554, 5.128, 18.179], [1.682, 9.007, 20.248], [3.401, -0.124, 18.36], [5.179, 9.014, 20.244], [8.677, -0.239, 21.83], [5.179, 6.487, 20.445], [8.739, 8.975, 18.183], [5.178, -0.236, 21.829], [6.066, 5.21, 16.706], [6.892, 1.182, 14.819], [5.178, 1.237, 20.439], [6.772, 1.381, 16.9], [6.929, 7.601, 20.728], [6.929, 3.719, 22.201], [5.178, 5.014, 21.833], [-0.07, 2.346, 20.73], [3.43, 3.718, 22.205], [0.278, 2.554, 18.477], [6.767, 7.08, 16.417], [0.156, 1.54, 16.748], [1.661, 7.988, 16.542], [4.832, 7.75, 16.617], [8.664, 1.688, 16.504], [-0.179, 2.881, 15.063], [-0.072, 3.716, 22.201], [8.679, 6.482, 20.435], [9.946, -0.002, 14.784], [6.932, 6.161, 22.255], [6.803, 7.74, 18.433], [6.929, 2.351, 20.727], [1.678, 6.48, 20.442], [5.087, 2.691, 16.562], [3.427, 7.599, 20.732], [8.843, 1.488, 14.425], [6.929, 8.969, 22.203], [-0.073, 8.966, 22.199], [6.724, 2.592, 18.568], [1.678, 1.23, 20.44], [1.739, 0.248, 16.548], [3.323, 7.87, 18.62], [3.426, 6.159, 22.26], [5.243, 3.908, 18.122], [8.68, 1.233, 20.441], [4.603, 8.984, 13.726], [1.134, 5.308, 17.076], [1.843, 3.873, 18.217], [3.428, 2.35, 20.73], [3.102, 6.629, 16.871], [0.214, 5.999, 14.704], [1.591, 9.285, 18.094], [1.678, 5.01, 21.834], [5.178, 3.765, 20.246], [3.428, 0.91, 22.256], [3.43, 8.968, 22.205], [3.458, 1.312, 16.824], [6.927, 0.911, 22.254], [8.676, 9.01, 20.245], [4.824, 3.525, 13.736], [5.052, 9.176, 18.117], [8.679, 3.759, 20.244], [-0.072, 0.908, 22.259], [-0.022, 7.848, 18.613], [1.22, 4.351, 14.958], [-0.292, -0.187, 17.936], [8.678, 5.012, 21.828], [7.069, -0.302, 18.013], [-0.071, 7.596, 20.727], [1.681, 3.758, 20.249], [0.003, 6.794, 16.654], [5.73, 6.447, 14.012], [1.986, 2.85, 16.439], [5.3, 0.1, 14.522], [2.138, 3.124, 13.382], [5.092, 0.052, 16.535], [6.1, 4.943, 12.346], [8.717, 7.586, 16.676], [1.715, 1.733, 11.67], [4.966, 4.889, 14.994], [10.274, 3.917, 8.974], [-0.294, 8.349, 14.413], [3.098, 5.358, 15.31], [2.197, 9.619, 14.238]]}, "run_times": ["melt and quench of 2 cells with the learned potential PET-MAD, 64 runs (158 atoms): 2,712 to 5,168 s each on 4 vCPUs (AMD EPYC, Intel Xeon).", "r²SCAN relaxation, 124 runs (158 atoms): 103 to 993 s each on 16 vCPUs (AMD EPYC, Intel Xeon).", "HSE06 single point, 3 runs (158 atoms): 887 to 1,082 s each on 16 vCPUs (Intel Xeon)."]}